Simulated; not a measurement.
{"formula": "ZnSb", "space_group": "Pbca", "property": "relaxed structure and ground state", "method": {"name": "BLYP", "program": "dft", "in_general": "The crystal is relaxed with density functional theory in a plane-wave PAW code, using BLYP, a GGA functional, with spin. DFT starts from a learned potential's guess (PET-MAD or PET-OMat) where that lies near the starting structure, and from the starting structure too where the guess goes far. A few collinear magnetic orders are tried wherever a moment survives, and the relaxation keeps the starting symmetry unless such an order lowers it. All this is at 0 K, for perfectly ordered crystals, without zero-point energy, spin–orbit coupling, a Hubbard U or long-range dispersion forces."}, "structure": {"cell": {"a": 6.527, "b": 7.986, "c": 8.435}, "sites": [["Zn", "8c", 0.0401, 0.1074, 0.127], ["Sb", "8c", 0.1386, 0.5812, 0.8921]], "relaxed_in": "BLYP", "starting_structure": "a measured one from the Crystallography Open Database", "before_relaxation": {"space_group": "Pbca", "cell": {"a": 6.218, "b": 7.741, "c": 8.115}, "sites": [["Zn", "8c", 0.0461, 0.1115, 0.1327], ["Sb", "8c", 0.142, 0.5841, 0.8917]]}}, "values": {"volume_Å3_per_atom": 27.48, "density_g_per_cm3": 5.65, "formation_energy_eV_per_atom": -0.059, "band_gap_eV": 0.0, "magnetic_order": "none"}, "measured": ["Measured at an unlisted temperature: a = 6.218 Å, b = 7.741 Å and c = 8.115 Å (Wyckoff, Crystal Structures, volume 1, 1963; COD 9008882). The relaxed volume is 12.6% larger. In the measured cell, the relaxed fractional coordinates put every atom within 0.07 Å of its measured place."], "notes_on_the_results": {"notes": ["Relaxed ZnSb: space group Pbca, 16 atoms in the primitive cell, 27.48 Å³ per atom, 5.65 g/cm³", "Neighbours: Zn has 4 Sb at 2.75 to 3.03 Å and 1 Zn at 2.79 Å. Sb has 4 Zn at 2.75 to 3.03 Å and 1 Sb at 2.88 Å.", "Formation energy: −0.059 eV per atom, from hcp Zn (space group P6_3/mmc) and rhombohedral Sb (space group R-3m).", "Magnetism: no moments survive from a start with parallel spins.", "Band gap (BLYP): none, as the valence and conduction bands overlap, by at least 0.09 eV. The density of states at the Fermi level, averaged over about 0.1 eV, is under 0.02 per eV per atom."]}, "run_times": {"this_calculation": ["BLYP single point, 5 runs (16 atoms): from 5 s (36 k-points, light settings) to 15 s (128 k-points) on 4 vCPUs (AMD EPYC), summing to 56 s.", "BLYP relaxation (16 atoms, 48 k-points, 9 steps): 90 s on 4 vCPUs (AMD EPYC).", "BLYP single point with band energies (16 atoms, 54 k-points, bands at 89 k-points): 21 s on 16 vCPUs (Intel Xeon).", "BLYP single point with band energies, 2 runs (16 atoms, 54 k-points): 15 s (bands at 22 k-points) and 43 s (bands at 41 k-points) on 4 vCPUs.", "Together these used 19 vCPU-minutes."]}}